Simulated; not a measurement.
{"formula": "TlCaPO4", "space_group": "P2_1/m", "property": "band gap", "method": {"name": "HSE06, without phonons or spin–orbit coupling, but for the values that name the coupling", "program": "dft", "known_error": "In our tests on 56 compounds of Tl, Pb or Bi, HSE06 without spin–orbit coupling missed the measured gap by 0.5 eV on average, and was usually too wide."}, "notes": ["HSE06's band edges were sought on its k-mesh, at points where the ground state's bands lie at or near their edges, and where its own levels pointed to a narrower gap. So a place that symmetry doesn't fix is usually taken from those bands, and is only rough.", "The change that spin–orbit coupling makes to the gap is from HSE06 made self-consistent with it.", "In our tests on 16 gaps under 4 eV, HSE06 with the coupling was 0.2 eV narrower than measured on average, and it can be 1 eV narrower in an ionic crystal.", "Coordinates of k are in the reciprocal axes of the conventional cell."], "structure": {"cell": {"a": 5.709, "b": 5.443, "c": 7.394, "beta": 106.75}, "sites": [["Tl", "2e", 0.2164, 0.25, 0.4167], ["Ca", "2e", 0.2664, 0.25, 0.9361], ["P", "2e", 0.7332, 0.25, 0.8431], ["O", "2e", 0.8882, 0.25, 0.7038], ["O", "2e", 0.9072, 0.25, 0.0469], ["O", "4f", 0.4367, 0.5229, 0.1844]], "relaxed_in": "r²SCAN+rVV10", "starting_structure": "a calculated one from the Alexandria database"}, "values": {"band_gap_eV": 5.42, "gap_type": "indirect", "valence_top_at": "zone-boundary point k = (0, 0.5, 0.5)", "conduction_bottom_at": "zone-boundary point k = (0.5, 0.5, 0)", "least_direct_gap_eV": 5.45, "least_direct_gap_at": "near k = (0.47, 0.46, 0.03)", "band_gap_with_spin_orbit_eV": 5.21, "least_direct_gap_with_spin_orbit_eV": 5.24}, "ground_state": {"method": "r²SCAN+rVV10", "program": "dft", "energy_above_hull_meV_per_atom": 55, "band_gap_eV": 4.58, "band_gap_with_spin_orbit_eV": 4.37, "magnetic_order": "none"}, "run_times": {"this_property": ["HSE06 single point with band energies, 2 runs (14 atoms): 17 s (24 k-points, bands at 6 k-points) and 20 s (3×3×3 k-mesh, bands at 5 k-points) on 16 vCPUs (Intel Xeon).", "HSE06+SOC single point with band energies (14 atoms, 3×3×3 k-mesh, bands at 5 k-points): 2.6 min on 16 vCPUs (Intel Xeon).", "Together these used 51 vCPU-minutes."]}}